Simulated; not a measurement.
{"formula": "AcOCl", "space_group": "P4/nmm", "property": "Bader charges", "method": {"name": "r²SCAN, with Bader's analysis of the density", "program": "our DFT code", "known_error": "In our tests on over 100 crystals, our DFT code's and VASP's mean charges of an element differed by 0.01 e in the median, and by about 0.3 e at most, in perchlorates, where our DFT code's match a calculation with all the electrons."}, "notes": ["A Bader charge is not an oxidation state: in a salt it's usually smaller, and in an alloy it also counts how the atoms share the space.", "Our own script averages the atoms' charges, and gives any maximum of the density on a bond between two like atoms of a non-metal or metalloid to those atoms.", "The values leave out spin–orbit coupling.", "The remaining notes are on the crystal's structure and ground state.", "The gap in r²SCAN is typically 20 to 30% too narrow, by our tests."], "values": {"mean_charges_e": {"Ac": 2.26, "O": -1.44, "Cl": -0.82}, "mean_basin_volumes_Å3": {"Ac": 22.4, "O": 13.9, "Cl": 28.5}}, "structure": {"origin_choice": 2, "cell": {"a": 4.258, "c": 7.138}, "sites": [["Ac", "2c", 0.25, 0.25, 0.1775], ["O", "2a", 0.75, 0.25, 0], ["Cl", "2c", 0.25, 0.25, 0.632]], "relaxed_in": "r²SCAN", "starting_structure": "a measured one from the Crystallography Open Database"}, "ground_state": {"method": "r²SCAN", "program": "our DFT code", "energy_above_hull_meV_per_atom": 0, "magnetic_order": "none"}, "run_times": {"this_property": ["Our DFT code, r²SCAN single point with Bader charges (6 atoms, 294 k-points): 8 s on 4 vCPUs (AMD EPYC)."]}}